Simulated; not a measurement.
{"material": "amorphous SiO₂/largely crystalline HfO₂ with an oxide layer of 50% Be and 50% Mg", "family": "dipole layers between amorphous silica and largely crystalline hafnia", "design": {"dopant": "Mg", "codopant": "Be", "share": 50}, "added_cations_1e14_per_cm2": {"Be": 3.63, "Mg": 3.63}, "method": "Learned potentials made this structure. NEP89 quenched the two films, and PET-MAD relaxed them, and then, with every mass set to 25 u, melted the middle of the stack at 5000 K, held it at 3200 K for 4.5 ps, cooled it to 1400 K in 9 ps and then to 100 K, and relaxed it. r²SCAN at 500 eV (PAW, Γ point, dipole correction) then relaxed it for up to 12 steps, towards 0.12 eV/Å. Atoms tagged 0 stayed where the potentials put them, and those tagged 2 moved as one body. The undoped stacks' and crystalline oxides' values were calculated beforehand in the DFT code, with the same PAW files. A threshold shift is the vacuum step of a blank, which is the same stack with a layer of HfO₂, less this stack's.", "check_against_measurements": "This method missed its check: for six elements, differences between mean shifts were 0.32 V off, where 0.25 was allowed and predicting no change gives 0.44. That supports a large change's direction, and not its size. The other quantities are unchecked. No measured shift was compared for Be.", "limits": "There is no silicon channel, gate metal or fixed charge, and the layer was put at the interface by hand. The potentials have no explicit long-range electrostatics. PET-MAD's energies favour large dipoles more than r²SCAN's do, so it probably exaggerates differences between layers. The slab's free faces can set its gap. The melt's height is fixed by an assumed volume for each oxide, which the added thickness mostly repeats.", "note": "This is one small glass. Its step scatters from glass to glass by 0.6 to 1.2 V, depending on the layer, so only the mean of many is a prediction. A state's shares are as the DFT code divides it among the atoms, and another division would give other shares.", "zero_of_the_shifts": "The blank only adds HfO₂ to HfO₂, which should shift nothing, yet its vacuum step lies 0.26 ± 0.05 V from that of the stack with no layer, for an unknown cause. So the zero of these shifts is unsure by about that much, and those from the blank were mostly more negative than the measured ones. This layer's mean shift is negative from the blank and positive from the stack with no layer, so the calculation doesn't show which way it moves a threshold.", "threshold_shift_of_all_cells_V": {"mean": -0.134, "standard_error": 0.073, "cells": 125, "mean_from_the_stack_with_no_layer": 0.137}, "r2SCAN": {"vacuum_step_hafnia_less_silica_eV": -0.527, "slab_gap_eV": 4.294, "highest_filled_state_shares": {"O": 0.95, "Si": 0.0, "Hf": 0.05, "Be": 0.0, "Mg": 0.0}, "lowest_empty_state_shares": {"O": 0.42, "Si": 0.01, "Hf": 0.53, "Be": 0.01, "Mg": 0.02}, "threshold_shift_V": -1.061, "largest_force_left_eV_per_angstrom": 0.073, "dopants": {"Be": {"effective_coordination_number": 3.06, "oxygen_bond_angstrom": 1.575, "share_of_its_oxygens_on_Si": 0.33, "share_of_its_oxygens_on_Hf": 0.67}, "Mg": {"effective_coordination_number": 4.08, "oxygen_bond_angstrom": 2.002, "share_of_its_oxygens_on_Si": 0.67, "share_of_its_oxygens_on_Hf": 0.6}}, "Si_O_Si_bridges": 41, "oxygens_on_one_Si": 14, "O_O_bonds": 0}, "structure_from_the_learned_potentials": {"cell_angstrom": [10.5, 10.5, 28.0], "elements": "O Si O O Si O O O O O O O Si Si O O Si Si O O Si O O O O O O Si Si O Si Si O Si Si Si O Si O O O Si Si O O O O O Si Si O O Si Si O O O O O O Si O O O O Si O O O O Si O O O O Hf O O Hf O O O O O O O Hf O O O O O O Hf O O O O Hf O O O Hf Hf O O Hf Hf O O O O O O O O Hf O Hf O Hf Hf O Hf O Hf O Hf O Hf Hf O Hf O O Hf O Hf Hf O O Hf O Hf O O O Be Be O Mg O Mg Mg O O Be O Mg Be", "tags": "1110101000100111000001001001111110110001010111110001001000010100101100101222221122111122212121221122121111222111111212221222212121112121222112111111111111111111", "positions_angstrom": [[2.291, 5.162, 10.2], [2.585, 6.413, 11.165], [10.379, 1.782, 10.86], [10.174, 3.996, 5.317], [7.464, 0.946, 15.448], [6.128, 1.006, 5.794], [5.82, 1.116, 10.437], [4.032, 7.667, 8.418], [0.287, 7.834, 7.632], [8.171, 8.088, 7.982], [4.481, 0.748, 12.473], [9.475, 1.37, 5.708], [5.433, 10.312, 6.689], [3.157, 3.918, 9.562], [9.723, 8.696, 9.997], [8.743, 0.099, 11.665], [9.619, 8.668, 8.382], [2.504, 10.096, 6.95], [2.319, 4.42, 5.695], [2.261, 8.677, 6.148], [0.765, 8.012, 6.088], [7.001, 7.092, 10.108], [1.303, 0.606, 6.577], [10.314, 9.224, 5.477], [8.407, 8.089, 12.239], [5.412, 8.695, 6.371], [7.575, 3.194, 5.618], [1.43, 2.972, 13.771], [5.145, 10.348, 11.293], [4.456, 3.518, 10.323], [6.908, 7.736, 11.593], [8.784, 1.554, 10.894], [10.217, 4.156, 9.943], [4.936, 7.294, 7.114], [4.971, 5.799, 12.914], [0.778, 3.127, 10.676], [6.409, 2.52, 7.921], [6.594, 1.3, 8.982], [6.242, 6.45, 7.561], [1.988, 2.757, 9.676], [8.523, 5.543, 8.54], [9.506, 9.142, 11.537], [10.264, 0.127, 6.362], [8.127, 1.422, 9.447], [8.32, 0.766, 16.832], [8.151, 10.329, 14.42], [6.351, 6.735, 12.727], [6.226, 9.211, 11.687], [9.132, 2.937, 6.025], [0.816, 5.0, 5.949], [6.099, 10.469, 8.172], [2.272, 7.758, 10.292], [6.217, 2.586, 6.296], [9.75, 4.507, 8.414], [1.653, 6.549, 12.453], [9.269, 3.171, 7.629], [0.504, 5.069, 7.547], [4.152, 6.164, 6.237], [0.719, 6.55, 5.384], [4.11, 9.541, 10.419], [3.755, 4.588, 6.468], [4.153, 6.283, 11.578], [2.544, 9.824, 8.542], [3.454, 4.271, 8.032], [0.29, 9.237, 12.422], [7.463, 6.754, 8.554], [4.112, 6.141, 14.189], [8.101, 2.508, 12.004], [3.888, 0.28, 6.548], [4.923, 3.544, 5.969], [3.236, 8.668, 9.41], [9.679, 10.195, 7.824], [1.519, 0.896, 18.537], [2.79, 2.41, 20.663], [0.064, 2.402, 20.858], [4.194, 7.652, 21.153], [2.822, 0.653, 22.614], [8.074, 0.654, 22.615], [9.084, 3.981, 15.688], [3.794, 9.439, 17.057], [0.058, 5.898, 20.862], [8.068, 4.153, 22.629], [1.55, 7.401, 18.283], [6.621, 6.754, 18.104], [5.893, 0.78, 15.538], [3.902, 6.236, 16.806], [9.441, 4.149, 21.154], [2.818, 4.15, 22.624], [0.383, 0.647, 22.673], [1.354, 3.429, 12.196], [2.782, 5.896, 20.666], [6.323, 7.966, 15.481], [8.031, 5.896, 20.668], [8.27, 5.852, 18.45], [8.041, 2.412, 20.668], [0.065, 9.397, 20.855], [6.328, 1.877, 18.273], [4.028, 7.631, 19.034], [1.532, 2.401, 22.246], [8.071, 7.65, 22.619], [1.835, 7.066, 15.452], [5.63, 7.656, 22.683], [5.222, 7.798, 17.169], [1.425, 8.082, 13.667], [3.546, 2.115, 16.721], [9.321, 4.145, 19.122], [4.194, 4.153, 21.153], [6.783, 2.404, 22.25], [5.311, 9.401, 20.862], [5.55, 4.252, 12.877], [9.172, 0.599, 19.029], [10.408, 2.618, 14.235], [9.195, 7.64, 18.978], [3.97, 4.144, 19.058], [0.703, 9.482, 17.137], [0.38, 7.65, 22.678], [8.088, 8.296, 14.728], [5.634, 0.653, 22.676], [9.446, 7.648, 21.151], [5.627, 4.153, 22.682], [8.175, 9.388, 18.404], [4.2, 0.655, 21.15], [2.819, 7.65, 22.621], [6.778, 5.902, 22.254], [5.315, 2.405, 20.861], [8.162, 2.416, 18.428], [5.307, 5.904, 20.867], [2.368, 9.454, 18.466], [2.788, 9.4, 20.665], [2.923, 5.879, 18.551], [0.242, 7.573, 16.679], [1.541, 4.241, 18.285], [1.531, 9.397, 22.246], [7.72, 4.102, 17.188], [8.04, 9.4, 20.666], [2.702, 2.534, 18.574], [0.377, 4.148, 22.68], [9.451, 0.649, 21.148], [6.781, 9.402, 22.248], [3.922, 0.704, 19.062], [10.093, 7.869, 14.68], [1.527, 5.897, 22.25], [6.274, 9.527, 17.97], [5.047, 0.667, 17.371], [9.894, 5.562, 17.019], [10.055, 2.766, 17.205], [7.877, 2.398, 14.771], [0.032, 4.116, 17.99], [3.223, 0.375, 13.434], [2.541, 1.712, 14.026], [5.012, 2.637, 11.837], [2.757, 9.479, 13.666], [9.117, 1.362, 13.44], [10.462, 0.809, 17.397], [2.162, 3.863, 14.923], [8.703, 8.437, 16.647], [3.203, 6.264, 15.391], [8.424, 5.158, 14.339], [7.441, 3.945, 13.222], [2.975, 2.6, 15.377]]}, "structure_after_r2SCAN": {"cell_angstrom": [10.5, 10.5, 28.0], "elements": "O Si O O Si O O O O O O O Si Si O O Si Si O O Si O O O O O O Si Si O Si Si O Si Si Si O Si O O O Si Si O O O O O Si Si O O Si Si O O O O O O Si O O O O Si O O O O Si O O O O Hf O O Hf O O O O O O O Hf O O O O O O Hf O O O O Hf O O O Hf Hf O O Hf Hf O O O O O O O O Hf O Hf O Hf Hf O Hf O Hf O Hf O Hf Hf O Hf O O Hf O Hf Hf O O Hf O Hf O O O Be Be O Mg O Mg Mg O O Be O Mg Be", "tags": "1110101000100111000001001001111110110001010111110001001000010100101100101222221122111122212121221122121111222111111212221222212121112121222112111111111111111111", "positions_angstrom": [[2.307, 5.117, 10.18], [2.648, 6.359, 11.134], [10.417, 1.706, 10.759], [10.174, 3.996, 5.317], [7.602, 0.692, 15.386], [6.128, 1.006, 5.794], [5.854, 1.093, 10.446], [4.032, 7.667, 8.418], [0.287, 7.834, 7.632], [8.171, 8.088, 7.982], [4.543, 0.67, 12.475], [9.475, 1.37, 5.708], [5.433, 10.312, 6.689], [3.154, 3.868, 9.54], [9.79, 8.634, 9.986], [8.819, 0.011, 11.616], [9.619, 8.668, 8.382], [2.504, 10.096, 6.95], [2.319, 4.42, 5.695], [2.261, 8.677, 6.148], [0.765, 8.012, 6.088], [6.994, 7.079, 10.089], [1.303, 0.606, 6.577], [10.314, 9.224, 5.477], [8.474, 7.995, 12.193], [5.412, 8.695, 6.371], [7.575, 3.194, 5.618], [1.509, 2.828, 13.705], [5.204, 10.297, 11.284], [4.435, 3.422, 10.303], [6.957, 7.696, 11.58], [8.831, 1.469, 10.85], [10.228, 4.127, 9.934], [4.936, 7.294, 7.114], [5.049, 5.712, 12.839], [0.792, 3.066, 10.622], [6.409, 2.52, 7.921], [6.594, 1.3, 8.982], [6.242, 6.45, 7.561], [1.979, 2.719, 9.591], [8.523, 5.543, 8.54], [9.583, 9.056, 11.532], [10.264, 0.127, 6.362], [8.136, 1.371, 9.417], [8.464, 0.501, 16.764], [8.297, 10.088, 14.353], [6.414, 6.665, 12.683], [6.295, 9.175, 11.678], [9.132, 2.937, 6.025], [0.816, 5.0, 5.949], [6.099, 10.469, 8.172], [2.318, 7.731, 10.308], [6.217, 2.586, 6.296], [9.75, 4.507, 8.414], [1.726, 6.441, 12.431], [9.269, 3.171, 7.629], [0.504, 5.069, 7.547], [4.152, 6.164, 6.237], [0.719, 6.55, 5.384], [4.169, 9.516, 10.391], [3.755, 4.588, 6.468], [4.226, 6.211, 11.506], [2.544, 9.824, 8.542], [3.454, 4.271, 8.032], [0.345, 9.143, 12.451], [7.463, 6.754, 8.554], [4.18, 6.021, 14.108], [8.174, 2.404, 11.979], [3.888, 0.28, 6.548], [4.923, 3.544, 5.969], [3.245, 8.667, 9.411], [9.679, 10.195, 7.824], [1.681, 0.643, 18.47], [2.98, 2.143, 20.578], [0.254, 2.135, 20.772], [4.384, 7.384, 21.068], [3.012, 0.386, 22.528], [8.264, 0.387, 22.529], [9.222, 3.775, 15.625], [3.94, 9.177, 16.98], [0.248, 5.631, 20.777], [8.258, 3.886, 22.543], [1.714, 7.149, 18.224], [6.796, 6.521, 18.05], [6.032, 0.502, 15.442], [4.048, 5.992, 16.724], [9.631, 3.882, 21.068], [3.008, 3.883, 22.538], [0.574, 0.38, 22.587], [1.413, 3.315, 12.136], [2.972, 5.629, 20.58], [6.462, 7.708, 15.417], [8.222, 5.629, 20.582], [8.429, 5.593, 18.394], [8.231, 2.145, 20.582], [0.255, 9.13, 20.769], [6.484, 1.618, 18.162], [4.205, 7.359, 18.958], [1.722, 2.134, 22.16], [8.261, 7.382, 22.533], [1.971, 6.906, 15.415], [5.82, 7.389, 22.598], [5.384, 7.548, 17.111], [1.523, 7.947, 13.666], [3.662, 1.878, 16.624], [9.501, 3.878, 19.038], [4.384, 3.886, 21.067], [6.973, 2.137, 22.165], [5.501, 9.134, 20.776], [5.634, 4.168, 12.798], [9.344, 0.335, 18.947], [10.495, 2.454, 14.157], [9.388, 7.377, 18.878], [4.139, 3.884, 18.966], [0.858, 9.241, 17.069], [0.57, 7.383, 22.592], [8.219, 8.047, 14.669], [5.824, 0.386, 22.59], [9.636, 7.38, 21.065], [5.817, 3.886, 22.596], [8.317, 9.133, 18.337], [4.39, 0.387, 21.064], [3.009, 7.382, 22.535], [6.968, 5.635, 22.168], [5.505, 2.138, 20.775], [8.316, 2.151, 18.351], [5.498, 5.637, 20.781], [2.535, 9.201, 18.396], [2.979, 9.133, 20.579], [3.086, 5.618, 18.473], [0.367, 7.34, 16.66], [1.696, 3.979, 18.204], [1.721, 9.13, 22.16], [7.87, 3.858, 17.135], [8.231, 9.133, 20.58], [2.855, 2.285, 18.5], [0.567, 3.881, 22.594], [9.641, 0.382, 21.062], [6.971, 9.134, 22.162], [4.092, 0.443, 18.973], [10.213, 7.628, 14.64], [1.717, 5.63, 22.164], [6.422, 9.286, 17.88], [5.188, 0.417, 17.27], [10.061, 5.3, 16.944], [10.202, 2.512, 17.104], [7.994, 2.162, 14.741], [0.184, 3.854, 17.896], [3.306, 0.242, 13.412], [2.602, 1.564, 13.963], [5.004, 2.567, 11.825], [2.86, 9.344, 13.641], [9.208, 1.178, 13.388], [10.624, 0.56, 17.324], [2.235, 3.702, 14.872], [8.829, 8.182, 16.589], [3.323, 6.111, 15.341], [8.514, 4.978, 14.315], [7.501, 3.788, 13.21], [3.04, 2.422, 15.327]]}, "run_times": ["melt and quench of 2 cells with the learned potential PET-MAD, 64 runs (160 atoms): 2,148 to 7,943 s each on 4 vCPUs (AMD EPYC, Intel Xeon).", "r²SCAN relaxation, 126 runs (160 atoms): 101 to 791 s each on 16 vCPUs (AMD EPYC, Intel Xeon).", "HSE06 single point, 4 runs (160 atoms): 426 to 880 s each on 16 vCPUs (AMD EPYC, Intel Xeon)."]}